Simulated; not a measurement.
{"formula": "Sr2CuO2F2", "space_group": "I4/mmm", "property": "relaxed structure and formation energy", "method": {"name": "r²SCAN", "program": "dft", "known_error": "On oxides and halides in our tests, it missed measured formation enthalpies by 0.07 eV per atom and volumes by 1% on average. Its competing phases and elements may have used one too. Put on one zero, their energies agreed within 0.13 meV per atom in nine of ten, but about one magnetic run in fifty ended in another state."}, "notes": ["A learned potential took the relaxation's first steps, and DFT finished it. No distortion of lower symmetry was looked for, except any that an order of spins or orbitals brings, so the crystal may be unstable against one.", "The hull is built from a list of measured and predicted phases of these elements, in the same method. Most of those were relaxed by a learned potential and then loosely by DFT, which in a few left the potential's cell as it was.", "In our tests the cohesive energies of 22 transition metals missed by 0.4 eV per atom on average, and a compound carries its elements' errors in proportion.", "The formation energy is relative to fcc Sr (ferromagnetic in r²SCAN, unlike the real metal; the moments lower that metal by about 8 meV per Sr atom), fcc Cu, O₂ molecules and F₂ molecules.", "The relaxed crystal is itself among the listed phases, one from the Materials Project.", "Its gap is called direct or indirect in the zone of the magnetic cell, which is twice as large as the crystal's primitive cell and folds its bands.", "r²SCAN can choose the wrong magnetic order, or give one to a crystal that really has none."], "caution": "Some of these results are doubtful; see the notes after them.", "structure": {"cell": {"a": 3.957, "c": 12.812}, "sites": [["Sr", "4e", 0, 0, 0.3658], ["Cu", "2a", 0, 0, 0], ["O", "4c", 0, 0.5, 0], ["F", "4d", 0, 0.5, 0.25]], "relaxed_in": "r²SCAN", "before_relaxation": {"source": "a calculated one from the Materials Project", "space_group": "I4/mmm", "cell": {"a": 4.006, "c": 12.958}, "sites": [["Sr", "4e", 0, 0, 0.3655], ["Cu", "2a", 0, 0, 0], ["O", "4c", 0, 0.5, 0], ["F", "4d", 0, 0.5, 0.25]]}}, "values": {"formation_energy_eV_per_atom": -2.904, "energy_above_hull_meV_per_atom": 22, "cohesive_energy_eV_per_atom": 5.04, "band_gap_eV": 0.18, "gap_is_direct": false, "least_direct_gap_eV": 1.14, "density_g_per_cm3": 5.11, "volume_Å3_per_atom": 14.33, "magnetic_order": "antiferromagnetic", "kind_of_order_is_decided_in_this_method": true, "net_moment_μB_per_formula_unit": 0.0, "dimensions_of_bonding": 3, "is_polar": false, "nearest_neighbours_Å": {"Cu–O": 1.98, "Sr–F": 2.47}, "neighbours": {"Sr": "4 F at 2.47 Å and 4 O at 2.62 Å [SrF₄O₄ cube]", "Cu": "4 O at 1.98 Å [CuO₄ square]", "O": "2 Cu at 1.98 Å (180° apart) and 4 Sr at 2.62 Å", "F": "4 Sr at 2.47 Å"}, "shortest_distances_of_other_pairs_Å": {"Sr–Cu": 3.28, "Sr–Sr": 3.44, "Cu–Cu": 3.96}, "lowest_mixture_of_other_formulas": [{"formula": "SrCuO2", "space_group": "Cmcm", "share_of_atoms": 0.571, "formation_energy_eV_per_atom": -1.941, "structure_is_from": "the Materials Project"}, {"formula": "SrF2", "space_group": "Fm-3m", "share_of_atoms": 0.429, "formation_energy_eV_per_atom": -4.24, "structure_is_from": "the Materials Project"}], "energy_above_that_mixture_meV_per_atom": 22}, "notes_on_the_results": {"notes": ["Through its 4 O and 4 F, Sr shares a face with 1 Sr, edges with 8 Sr and 4 Cu, and corners with 4 Sr. Through its 4 O, Cu shares edges with 8 Sr, and corners with 4 Cu (Cu–O–Cu 180°).", "Learned potentials relaxed some other structures of this formula and put them higher, and DFT didn't calculate them. The nearest is in space group Imm2, and is estimated to lie about 295 meV per atom higher.", "Without a U, the gap in r²SCAN of a compound with moments on an open d shell can be several times too narrow."]}, "run_times": {"relaxation_and_ground_state": ["r²SCAN single point, 10 runs: from 7 s (7 atoms, 243 k-points, light settings) to 18 s (14 atoms, 128 k-points, spin-polarised, light settings) on 4 vCPUs (AMD EPYC), summing to 1.9 min.", "r²SCAN single point, 2 runs (14 atoms, spin-polarised): 7 s (200 k-points) and 10 s (144 k-points, light settings) on 16 vCPUs (AMD EPYC).", "r²SCAN relaxation, 2 runs (7 atoms, 400 k-points, 4 steps): 8 to 12 s each on 4 vCPUs (AMD EPYC).", "r²SCAN relaxation, 2 runs (spin-polarised): 9 s (14 atoms, 200 k-points, 4 steps) and 11 s (7 atoms, 400 k-points, 5 steps) on 16 vCPUs (AMD EPYC).", "r²SCAN single point (14 atoms, 200 k-points, spin-polarised): 1.7 min on 16 vCPUs (AMD EPYC).", "r²SCAN relaxation (14 atoms, 200 k-points, spin-polarised, 5 steps): 5.6 min on 16 vCPUs (AMD EPYC).", "r²SCAN single point with band energies, 3 runs (14 atoms, 200 k-points, spin-polarised): from 14 s (bands at 56 k-points) to 27 s (bands at 128 k-points) on 16 vCPUs (AMD EPYC), summing to 62 s.", "Together these used 2.5 vCPU-hours."]}}